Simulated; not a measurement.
{"defect": "a vacancy of O", "passivant": "H", "place": "6.0 Å into the amorphous SiO₂ from interface 1, amorphous La₂O₃ under amorphous SiO₂", "stack": "amorphous La₂O₃ on amorphous SiO₂", "series": ["the passivants of one O vacancy (at O179, a vacancy of O) in a stack of amorphous La₂O₃ on amorphous SiO₂, by the passivant", "H at the O vacancy of amorphous SiO₂ in a stack of amorphous La₂O₃ on amorphous SiO₂, by its depth at interface 1, amorphous La₂O₃ under amorphous SiO₂"], "model": "The clean cell has 195 atoms and is 11.0 × 11.0 Å in the plane. It repeats 13 Å of amorphous La₂O₃ and 13 Å of amorphous SiO₂, with no vacuum. The periodic stack has 13 Å of amorphous La₂O₃ and 13 Å of amorphous SiO₂, with two abrupt interfaces and no hydrogen. Both glasses were melted and quenched together, with walls to keep their cations from mixing, on the learned potential NEP89, and then annealed on the learned potential PET-MAD, while a restraint kept the layers from polarising along the normal. This one was chosen from 8 that r²SCAN relaxed, by their energies, gaps, built-in fields and odd coordinations. r²SCAN aged it by keeping whichever of 280 local disturbances lowered it, and relaxed its atoms and its period at a fixed area. It is one model of many possible local structures.", "method": "Plane-wave PAW DFT in our DFT code, with waves that fade out about a cutoff of 510 eV and end at 561, the one k-point (¼, ¼, ¼) and 0.01 eV of Gaussian smearing. The meta-GGA r²SCAN and the screened hybrid HSE06 each relaxed all the atoms, at a fixed lattice. The learned potential PET-MAD, which knows no charge, relaxed 48 starts of the bare defect and 50 with the passivant, and proposed their forms. Rough neutral single points, and then the relaxed states' orbitals, suggested which charges could be stable with the Fermi level between about -1.6 and 5.5 eV on HSE06's scale below. No charge past ±4 was tried, nor past ±2 in a cell that differs from the clean one only by an O atom or an added H. r²SCAN relaxed the likeliest forms, and any that were built by rule, with the charge +2, +1, 0, −1 or −2 when bare and +3, +1, 0 or −1 with the passivant. In each charge that the bare defect or the passivated one held, it also relaxed any new form among the lowest two that another learned potential found from those forms and 32 or more distortions. For the bare and the passivated defect that search had two rounds, whose starts and forms are counted together, repeats included. The second had more and other distortions, and handed up to twice as many forms to r²SCAN. Since the first binding energies suggested that the two cells had settled differently, each was then also started from the other's stable states, with the passivant taken out or put in as ions. In the end, in the model of the images, one Gaussian and its dipole were replaced, unless that gave a lower energy, by three Gaussian charges of either sign, at the defect's centre and 4 Å above and below it, which add up to its own and are fitted to the far atoms' potential. The forms were then ranked again. HSE06 relaxed the lowest of them, and further starts. Each charge's lowest state was then solved again with a free spin and a search for lower electronic states. A charge counts only if it stays at the defect, and its periodic images are removed by this study's own solution of Komsa and Pasquarello's model for layered dielectrics. The single points are only of the charges that HSE06 holds. So small a cell can't show a shallow level. A layer's band edges are calculated apart, in the same functional on a k-mesh, and lined up by the potential at its inner atoms. They are the bulk material's, and lack a thin layer's confinement, though a monolayer's are those of the lone sheet. A crystal's have r²SCAN's shift from spin–orbit coupling, which nothing else has, and a glass's lie in the tails of its bands. No energy has vibrations or temperature.", "known_errors": "Against 10 measured activation energies of H₂'s reaction with dangling bonds and of the H's loss, with zero-point terms, HSE06 was 0.35 eV off on average (16% of their size). That missed our marks, but beat predicting no change between like cases. The others' mean misses were: HISS 0.36 eV (17%), r²SCAN 0.39 eV (18%). At the Si and Ge of a channel, its barriers counted from H₂ in the gas were on average 0.33 eV too low (21%), and its energies to free an H atom 0.48 eV too high (18%). Some of the measured barriers count from H₂ dissolved in the oxide, which could move that first error by 0.1 eV (6%) either way. Those are all in Si, SiGe, SiC or SiO₂, and no other material's, passivant's or step's energy was checked. r²SCAN's anharmonic X–H stretches were on average 2.6% from 12 measured ones, some of them on free surfaces. That failed our check, as it did no better between like cases than predicting no change. Against 10 measured levels of dangling bonds at Si and SiC under SiO₂, HSE06 was 0.58 eV off on average (28% of the gap). That failed our check, as it did no better between like cases than predicting no change. On Si its +1/0 levels were on average 0.31 eV too low (28%), and its 0/−1 levels 0.13 eV too high (12%). On SiC those of a C adatom over a second-layer C, which may not be the measured centre, were 2.01 eV too high (62%). Against 46 measured levels of main-group defects in bulk crystals, placed in the middle of such stacks' channels, HSE06 gave a value for 43, and was 0.13 eV off on average (7% of the gap). That missed our marks, but beat predicting no change between like cases. Against 24 measured levels of transition metals placed likewise, HSE06 was 0.18 eV off on average (13% of the gap). That passed our check. Against 9 measured levels in insulators, which are less surely assigned, HSE06 gave a value for 7, and was 0.54 eV off on average (8% of the insulator's calculated gap), mostly too low. That missed our marks, but beat predicting no change between like cases. Against 36 measured valence offsets at insulators, HSE06 was 0.73 eV off on average (36% of their size), mostly too low. That missed our marks, but beat predicting no change between like cases. HSE06's isotropic hyperfine couplings were a median of 22% from 9 measured ones. That missed our marks, but beat predicting no change between like cases. A 4×4 k-mesh moved r²SCAN's formation energies of seven defects by up to 0.03 eV (about 1%) in a stack on Si that is 12 Å wide, and a Si vacancy's by 0.18 eV (about 5%) in one of 11 Å. The search for forms had one round unless the method says two, and it can miss a lower one, above all in a glass. After one round, a harder search put some charge over 0.1 eV lower in r²SCAN in 18 of 70 random defects, by 0.55 eV on average (19% of those formation energies) and up to 1.3. After two, a third round did so in 8 of 50 others, by 0.47 eV on average (23% of those formation energies) and up to 1.0. A state with fewer than two unpaired electrons had our DFT code's light search for lower electronic states, and its standard one lowered none of 180 such states. In 139 defects, VASP's r²SCAN levels on the same structures differed by 0.02 eV on average (0.8% of the first layer's HSE06 gap). In 73 cases drawn at random, a wider search from another seed found a passivated form over 0.1 eV lower in r²SCAN for 21, by up to 3.44 eV (74% of its binding energy). In 69 cases, VASP's r²SCAN binding energy on the same structures differed by 0.03 eV on average (0.5%).", "notes": ["In HSE06's charge +3 the passivant has left the vacancy's neighbours, and bonds only to O162. That charge's energies and levels are those of the open vacancy with the passivant beside it.", "The lone interstitial: In HSE06's charge +1 it brings the new bonds La9–O86, O83–Si108 and O174–H196. In HSE06's charge −1 it brings the new bond Si109–H196.", "Bare: In HSE06 these atoms have left their sites in the clean stack, by up to 3.2 Å: in charge +2, O90, Si97 and O186; in charge +1, O163; in charge −1 and −2, Si97. The energies and levels of such a charge include that rearrangement.", "Bare: In HSE06's charge +2 the stack has rebonded well beyond the defect, and an atom over 5 Å away has moved by over 1 Å. Its energy and levels include that rearrangement.", "Bare: The defect may have further levels in its own layer's wider gap, since a charge whose orbital lies in the bands of amorphous La₂O₃ can't be kept on it here.", "Bare: At a level outside the gap of amorphous La₂O₃, one of the two charges would in time give its carrier to those bands. It stays at the defect here, since this thin cell's gap is wider or its own atoms hold it.", "With the passivant: In HSE06 these atoms have left their sites in the clean stack, by up to 3.1 Å: in charge +3, O90 and Si97; in charge +1, O163; in charge −1, Si97. The energies and levels of such a charge include that rearrangement.", "With the passivant: In HSE06's charge +3 the stack has rebonded well beyond the defect, and an atom over 5 Å away has moved by over 1 Å. Its energy and levels include that rearrangement.", "With the passivant: The defect may have further levels in its own layer's wider gap, since a charge whose orbital lies in the bands of amorphous La₂O₃ can't be kept on it here.", "With the passivant: In charge +3 it lies 4.9 Å into the amorphous SiO₂ from interface 1, amorphous La₂O₃ under amorphous SiO₂.", "The interstitial H that some binding energies count from isn't at the named place in every charge. In HSE06 its charge −1 lies 5.5 Å into the amorphous SiO₂."], "conventions": "Edges, levels and orbitals count from each functional's own valence edge of amorphous La₂O₃, where that layer comes nearest to the bare defect, though a lone interstitial inside that layer counts from the edge at its own place. A built-in field makes that edge vary with depth, which moves any energy that changes the charge. A binding energy is what it takes to remove the passivant, and a reaction energy is negative where passivation gives energy off. An energy at an edge or at mid-gap has the Fermi level there in amorphous La₂O₃, and each defect in its lowest held charge. Atoms keep their numbers in the clean stack, added ones follow those, and z runs across the layers. Each near atom is at its periodic image nearest the defect, so a bond may cross the cell's edge. An IAO charge is an atom's charge in our DFT code's intrinsic atomic orbitals.", "band_edges_eV": {"HSE06": {"amorphous La₂O₃": {"valence": 0.0, "conduction": 4.72}, "amorphous SiO₂": {"valence": -2.0, "conduction": 5.48}}, "HISS": {"amorphous La₂O₃": {"valence": 0.0, "conduction": 5.35}, "amorphous SiO₂": {"valence": -2.28, "conduction": 6.26}}, "TASK": {"amorphous La₂O₃": {"valence": 0.0, "conduction": 4.85}, "amorphous SiO₂": {"valence": -2.06, "conduction": 6.43}}, "r²SCAN": {"amorphous La₂O₃": {"valence": 0.0, "conduction": 3.73}, "amorphous SiO₂": {"valence": -1.84, "conduction": 4.52}}}, "binding_energy_eV": {"against a free H atom": {"with both in charge +1": {"HSE06": 4.22, "HISS": 4.29, "r²SCAN": 4.23}, "with both in charge 0": {"HSE06": 1.48, "HISS": 1.57, "r²SCAN": 1.74}, "with both in charge −1": {"HSE06": 4.23, "HISS": 4.3, "r²SCAN": 4.23}, "at the valence edge": {"HSE06": 3.37, "HISS": 3.75, "r²SCAN": 2.6}, "at mid-gap": {"r²SCAN": 1.74}, "at the conduction edge": {"HSE06": 2.76, "HISS": 2.86, "r²SCAN": 2.69}}, "against interstitial H, as found at one place 3.5 Å into the amorphous SiO₂": {"at the conduction edge, where HSE06 gives that the charge −1": {"HSE06": 0.03, "r²SCAN": 0.13}}}, "effect on the gap of amorphous La₂O₃": {"bare, it has a deep level in the gap; with the passivant, it has a deep level in the gap, but in charge +3 the passivant has left the vacancy": ["HSE06", "HISS", "TASK", "r²SCAN"]}, "lowest_held_charges_as_the_Fermi_level_rises_through_that_gap": {"bare": {"HSE06": ["+2", "0"], "HISS": ["+2", "0"], "TASK": ["+2", "0"], "r²SCAN": ["+2", "0"]}, "passivated": {"HSE06": ["+3", "+1", "0", "−1"], "HISS": ["+3", "+1", "0", "−1"], "TASK": ["+3", "+1", "0", "−1"], "r²SCAN": ["+3", "+1", "0", "−1"]}}, "charge_transition_levels_eV": {"bare": {"+2/+1, which are never the lowest together in HSE06": {"HSE06": 4.6, "HISS": 5.29, "TASK": 2.97, "r²SCAN": 3.92}, "+2/0": {"HSE06": 2.26, "HISS": 2.82, "TASK": 1.33, "r²SCAN": 1.63}, "+1/0, which are never the lowest together in HSE06": {"HSE06": -0.08, "HISS": 0.34, "TASK": -0.32, "r²SCAN": -0.67}, "0/−1, which are never the lowest together in HSE06": {"HSE06": 6.19, "HISS": 6.79, "TASK": 5.89, "r²SCAN": 5.27}, "0/−2": {"HSE06": 5.32, "HISS": 5.96, "TASK": 5.04, "r²SCAN": 4.51}, "−1/−2, which are never the lowest together in HSE06": {"HSE06": 4.45, "HISS": 5.12, "TASK": 4.2, "r²SCAN": 3.75}}, "passivated": {"+3/+1": {"HSE06": 1.88, "HISS": 2.38, "r²SCAN": 1.15}, "+1/0": {"HSE06": 2.65, "HISS": 3.06, "TASK": 2.38, "r²SCAN": 1.82}, "0/−1": {"HSE06": 3.45, "HISS": 4.06, "TASK": 3.23, "r²SCAN": 2.78}}}, "agreement_of_the_functionals": {"spread_of_the_binding_energy_at_mid-gap": "0.10 eV, or 6% of HSE06's binding energy", "all_give_the_reaction_with_the_elements_one_sign": true}, "bare_at_mid-gap_in_HSE06": [{"charge": "0", "net_spin_moment_mu_B": 0, "atoms": [{"atom": "Si97", "bonds_angstrom": {"O147": 1.625, "O90": 1.642, "O163": 1.643, "Si103": 2.434}, "bond_angles_degrees": [93.5, 101.2, 109.2, 110.0, 111.4, 129.0], "iao_charge": 1.4, "iao_charge_in_the_clean_stack": 1.85}, {"atom": "Si103", "bonds_angstrom": {"O77": 1.641, "O135": 1.642, "O127": 1.648, "Si97": 2.434}, "bond_angles_degrees": [92.8, 107.2, 107.4, 109.7, 116.8, 121.1], "iao_charge": 1.38, "iao_charge_in_the_clean_stack": 1.83}], "distances_across_the_defect_angstrom": {"Si97–Si103": 2.43}, "new_bonds_angstrom": {"Si97–Si103": 2.43}, "largest_move_of_a_host_atom_angstrom": {"within 5 Å": 0.36, "beyond": 0.22}, "localised_orbitals": [{"eV": -0.93, "spin": "both", "filling": 1.0, "share_on_the_near_atoms": 0.46, "largest_shares": {"Si103": 0.12, "Si97": 0.12, "O135": 0.04, "O147": 0.04}}], "included_correction_for_periodic_images_eV": 0.0}], "passivated_in_HSE06": [{"charge": "+3", "net_spin_moment_mu_B": 0, "atoms": [{"atom": "H196", "bonds_angstrom": {"O162": 0.969}, "iao_charge": 0.41}, {"atom": "Si97", "bonds_angstrom": {"O152": 1.606, "O147": 1.608, "O90": 1.609, "O163": 1.666}, "bond_angles_degrees": [104.3, 105.0, 109.6, 109.6, 112.6, 115.1], "iao_charge": 1.84, "iao_charge_in_the_clean_stack": 1.85}, {"atom": "Si103", "bonds_angstrom": {"O77": 1.617, "O135": 1.64, "O144": 1.645, "O127": 1.649}, "bond_angles_degrees": [90.4, 101.7, 115.7, 116.1, 116.8, 117.0], "iao_charge": 1.81, "iao_charge_in_the_clean_stack": 1.83}, {"atom": "La8", "bonds_angstrom": {"O132": 2.26, "O66": 2.29, "O153": 2.329, "O56": 2.679, "O81": 2.703, "O195": 2.912, "O178": 3.013}, "iao_charge": 1.09, "iao_charge_in_the_clean_stack": 1.1}, {"atom": "O168", "bonds_angstrom": {"La12": 2.265, "La19": 2.507, "La11": 2.639, "La3": 2.781}, "bond_angles_degrees": [92.7, 94.4, 96.5, 111.0, 121.7, 134.3], "iao_charge": -0.74, "iao_charge_in_the_clean_stack": -0.77}, {"atom": "La17", "bonds_angstrom": {"O146": 2.26, "O153": 2.309, "O190": 2.336, "O89": 2.397, "O48": 2.541}, "iao_charge": 1.08, "iao_charge_in_the_clean_stack": 1.1}, {"atom": "O54", "bonds_angstrom": {"Si94": 1.598, "La36": 2.432, "La5": 2.456}, "bond_angles_degrees": [105.3, 107.1, 115.0], "iao_charge": -0.84, "iao_charge_in_the_clean_stack": -0.86}, {"atom": "O142", "bonds_angstrom": {"La24": 2.27, "La31": 2.297, "La27": 2.523}, "bond_angles_degrees": [100.6, 121.7, 125.4], "iao_charge": -0.7, "iao_charge_in_the_clean_stack": -0.74}], "distances_across_the_defect_angstrom": {"Si97–Si103": 3.95}, "new_bonds_angstrom": {"La7–O166": 2.8, "La8–O81": 2.7, "La17–O89": 2.4, "La19–O168": 2.51, "La20–O73": 2.69, "La21–O50": 2.85, "La25–O64": 2.55, "La34–O62": 2.5, "O90–Si93": 1.62, "Si97–O152": 1.61, "Si103–O144": 1.65, "Si110–O186": 1.68, "Si113–O151": 1.65, "Si116–O165": 1.74, "O162–H196": 0.97}, "broken_bonds_angstrom": {"La8–O168": 3.3, "La17–O54": 3.59, "La17–O142": 3.34, "La24–O62": 3.36, "La25–O186": 3.64, "La34–O64": 3.87, "O90–Si113": 4.33, "Si93–O144": 3.39, "Si110–O162": 2.78, "Si116–O152": 2.95}, "largest_move_of_a_host_atom_angstrom": {"within 5 Å": 3.13, "beyond": 1.11}, "included_correction_for_periodic_images_eV": 0.67}, {"charge": "+1", "net_spin_moment_mu_B": 0, "atoms": [{"atom": "H196", "bonds_angstrom": {"Si97": 1.464}, "iao_charge": -0.15}, {"atom": "Si97", "bonds_angstrom": {"H196": 1.464, "O147": 1.593, "O90": 1.6, "O163": 1.758}, "bond_angles_degrees": [100.5, 105.9, 109.7, 112.5, 113.4, 113.6], "iao_charge": 1.58, "iao_charge_in_the_clean_stack": 1.85}, {"atom": "Si103", "bonds_angstrom": {"O77": 1.594, "O127": 1.603, "O135": 1.631, "O163": 1.781}, "bond_angles_degrees": [86.1, 110.9, 111.5, 112.1, 115.9, 118.0], "iao_charge": 1.84, "iao_charge_in_the_clean_stack": 1.83}], "distances_across_the_defect_angstrom": {"Si97–Si103": 3.13}, "new_bonds_angstrom": {"Si97–H196": 1.46, "Si103–O163": 1.78}, "largest_move_of_a_host_atom_angstrom": {"within 5 Å": 1.57, "beyond": 0.29}, "included_correction_for_periodic_images_eV": 0.15, "near_atoms_angstrom": {"H196": [-0.16, 1.08, 0.12], "Si97": [-1.4, 0.31, 0.02], "O163": [-0.78, -1.21, -0.6], "Si103": [-1.79, -0.38], "O147": [-2.02, -0.03, 1.45], "O77": [1.92, -0.97, -1.28], "O127": [1.34, -1.78, 1.16], "O90": [-2.46, 0.93, -1.01], "O149": [2.89, 0.72, 0.39], "Si116": [-1.25, -2.91, -1.01], "O135": [0.35, -3.22, -0.96], "Si123": [3.33, -0.29, -0.79], "O162": [-1.7, 0.15, -3.29], "Si117": [-2.42, -0.13, 3.03], "O152": [-2.02, -3.32, 0.32], "Si113": [-2.76, 1.15, -2.61], "O165": [0.04, -1.83, -3.62], "Si100": [2.15, -2.83, 2.16], "Si109": [3.5, 1.69, 1.55]}}, {"charge": "0", "net_spin_moment_mu_B": 1, "atoms": [{"atom": "H196", "bonds_angstrom": {"Si103": 1.463}, "iao_charge": -0.18}, {"atom": "Si97", "bonds_angstrom": {"O163": 1.622, "O90": 1.636, "O147": 1.639}, "bond_angles_degrees": [104.3, 111.0, 114.2], "iao_charge": 1.38, "iao_charge_in_the_clean_stack": 1.85}, {"atom": "Si103", "bonds_angstrom": {"H196": 1.463, "O135": 1.619, "O127": 1.633, "O77": 1.636}, "bond_angles_degrees": [106.1, 107.6, 109.6, 110.2, 110.2, 113.2], "iao_charge": 1.57, "iao_charge_in_the_clean_stack": 1.83}], "distances_across_the_defect_angstrom": {"Si97–Si103": 4.02}, "new_bonds_angstrom": {"Si103–H196": 1.46}, "largest_move_of_a_host_atom_angstrom": {"within 5 Å": 1.16, "beyond": 0.13}, "hirshfeld_spins": {"Si97": 0.64}, "hyperfine_couplings_MHz": [{"atom": "Si97", "isotope": "Si-29", "isotropic": -1089.2, "principal_values": [-1201.8, -1033.1, -1032.5]}, {"atom": "O163", "isotope": "O-17", "isotropic": -83.1, "principal_values": [-99.1, -75.5, -74.5]}, {"atom": "O147", "isotope": "O-17", "isotropic": -60.5, "principal_values": [-87.4, -47.8, -46.4]}, {"atom": "O90", "isotope": "O-17", "isotropic": -60.5, "principal_values": [-84.7, -48.8, -48.0]}], "localised_orbitals": [{"eV": 0.93, "spin": "up", "filling": 1.0, "share_on_the_near_atoms": 0.9, "largest_shares": {"O147": 0.1, "O90": 0.1}}, {"eV": 4.26, "spin": "down", "filling": 0.0, "share_on_the_near_atoms": 0.82, "largest_shares": {"O147": 0.09}}], "included_correction_for_periodic_images_eV": 0.0}, {"charge": "−1", "net_spin_moment_mu_B": 0, "atoms": [{"atom": "H196", "bonds_angstrom": {"Si103": 1.459}, "iao_charge": -0.16}, {"atom": "Si97", "bonds_angstrom": {"O163": 1.718, "O90": 1.738, "O147": 1.757}, "bond_angles_degrees": [93.8, 100.1, 102.5], "iao_charge": 0.83, "iao_charge_in_the_clean_stack": 1.85}, {"atom": "Si103", "bonds_angstrom": {"H196": 1.459, "O135": 1.616, "O127": 1.643, "O77": 1.644}, "bond_angles_degrees": [106.0, 107.7, 108.5, 109.8, 111.8, 113.0], "iao_charge": 1.56, "iao_charge_in_the_clean_stack": 1.83}], "distances_across_the_defect_angstrom": {"Si97–Si103": 4.27}, "new_bonds_angstrom": {"Si103–H196": 1.46}, "largest_move_of_a_host_atom_angstrom": {"within 5 Å": 1.51, "beyond": 0.18}, "localised_orbitals": [{"eV": 2.88, "spin": "both", "filling": 1.0, "share_on_the_near_atoms": 0.86, "largest_shares": {"Si97": 0.6}}], "included_correction_for_periodic_images_eV": 0.14}], "hydrogen's_vibrations_in_r²SCAN": {"charge": "+1", "stretches_with_only_that_bond's_atoms_moving_per_cm": [{"bond": "Si97–H196", "length_angstrom": 1.463, "with_H": {"harmonic": 2324, "anharmonic_fundamental": 2260}, "with_D": {"harmonic": 1672, "anharmonic_fundamental": 1639}}], "harmonic_modes_of_its_H_with_all_other_atoms_held_per_cm": [829, 831, 2285], "their_zero_point_energy_eV": {"H": 0.245, "D": 0.173}}, "higher_forms_with_the_passivant": {"charge +3": {"HSE06": [{"eV_higher": 0.94, "net_spin_moment_mu_B": 0, "new_bonds_angstrom": {"La7–O166": 2.82, "La8–O81": 2.65, "La14–O193": 3.01, "La17–O89": 2.43, "La19–O168": 2.51, "La20–O73": 2.69, "La21–O50": 2.84, "La25–O64": 2.52, "La34–O62": 2.48, "La35–O178": 2.94, "O90–Si93": 1.63, "Si97–O152": 1.76, "Si103–O144": 1.65, "Si110–O186": 1.71, "Si113–O151": 1.65, "O162–H196": 0.96}, "broken_bonds_angstrom": {"La8–O178": 3.28, "La17–O54": 3.53, "La17–O142": 3.17, "La24–O62": 3.41, "La25–O186": 3.25, "La26–O193": 3.36, "La34–O64": 4.03, "O90–Si113": 4.49, "Si93–O144": 3.2, "Si110–O162": 2.97}}, {"eV_higher": 1.33, "net_spin_moment_mu_B": 0, "new_bonds_angstrom": {"La5–O183": 3.01, "La17–O89": 2.47, "La19–O168": 2.6, "La20–O73": 2.57, "La21–O50": 2.85, "La25–O64": 2.51, "La34–O62": 2.47, "O90–Si93": 1.62, "Si97–O152": 1.61, "Si103–O144": 1.63, "Si110–O186": 1.66, "Si113–O151": 1.66, "Si116–O165": 1.59, "O127–H196": 0.98}, "broken_bonds_angstrom": {"La5–O180": 3.28, "La17–O54": 3.4, "La24–O62": 3.53, "La25–O186": 3.87, "La34–O64": 4.03, "O90–Si113": 4.58, "Si93–O144": 3.33, "Si110–O165": 3.55, "Si116–O152": 2.82}}], "r²SCAN": [{"eV_higher": 0.95, "net_spin_moment_mu_B": 0, "new_bonds_angstrom": {"La5–O183": 3.0, "La17–O89": 2.51, "La25–O64": 2.52, "O77–H196": 0.99, "O90–Si93": 1.62, "Si97–O152": 1.62, "Si103–O144": 1.63, "Si110–O186": 1.68, "Si113–O151": 1.66, "Si116–O165": 1.61}, "broken_bonds_angstrom": {"La5–O180": 3.18, "La17–O54": 3.28, "La24–O62": 3.49, "La25–O186": 3.79, "La34–O64": 3.93, "O90–Si113": 4.58, "Si93–O144": 3.34, "Si110–O165": 3.43, "Si116–O152": 2.82}}, {"eV_higher": 1.03, "net_spin_moment_mu_B": 0, "new_bonds_angstrom": {"La7–O166": 2.84, "La8–O81": 2.8, "La17–O89": 2.51, "La25–O64": 2.54, "La35–O178": 3.0, "O90–Si93": 1.64, "Si97–O152": 1.76, "Si103–O144": 1.65, "Si110–O186": 1.72, "Si113–O151": 1.66, "O162–H196": 0.97}, "broken_bonds_angstrom": {"La8–O178": 3.18, "La17–O54": 3.35, "La24–O62": 3.32, "La34–O64": 3.95, "O90–Si113": 4.48, "Si93–O144": 3.18, "Si110–O162": 2.96}}, {"eV_higher": 1.32, "net_spin_moment_mu_B": 0, "new_bonds_angstrom": {"La5–O183": 3.02, "La17–O89": 2.53, "La25–O64": 2.52, "O90–Si93": 1.63, "Si97–O152": 1.61, "Si103–O144": 1.63, "Si110–O186": 1.66, "Si113–O151": 1.66, "Si116–O165": 1.6, "O127–H196": 0.98}, "broken_bonds_angstrom": {"La5–O180": 3.28, "La17–O54": 3.31, "La24–O62": 3.48, "La25–O186": 3.91, "La34–O64": 3.99, "O90–Si113": 4.56, "Si93–O144": 3.32, "Si110–O165": 3.56, "Si116–O152": 2.83}}, {"eV_higher": 1.73, "net_spin_moment_mu_B": 0, "new_bonds_angstrom": {"La5–O183": 3.03, "La7–O166": 3.03, "La17–O89": 2.54, "La25–O64": 2.53, "O90–Si93": 1.65, "Si97–O152": 1.59, "Si103–O144": 1.64, "Si110–O186": 1.66, "Si113–O151": 1.66, "Si116–O165": 1.6, "O147–H196": 1.03}, "broken_bonds_angstrom": {"La5–O180": 3.31, "La17–O54": 3.32, "La24–O62": 3.47, "La25–O186": 3.92, "La34–O64": 3.99, "O90–Si113": 4.59, "Si93–O144": 3.31, "Si110–O165": 3.53, "Si116–O152": 2.91}}, {"eV_higher": 3.35, "net_spin_moment_mu_B": 0, "new_bonds_angstrom": {"La7–O166": 2.91, "La8–O81": 3.02, "La17–O89": 2.55, "La25–O64": 2.51, "La35–O178": 3.0, "Si103–O144": 1.81, "Si110–O186": 1.71, "O162–H196": 0.99}, "broken_bonds_angstrom": {"La8–O178": 3.2, "La24–O62": 3.28, "La34–O64": 4.0, "Si110–O162": 2.95}}, {"eV_higher": 4.43, "net_spin_moment_mu_B": 0, "new_bonds_angstrom": {"Si103–O144": 1.79, "O165–H196": 0.98}}, {"eV_higher": 5.06, "net_spin_moment_mu_B": 0, "new_bonds_angstrom": {"O52–Si117": 1.7, "Si103–O144": 1.84, "O147–H196": 0.97}, "broken_bonds_angstrom": {"La21–O169": 3.41, "La26–O52": 3.19, "Si117–O147": 3.2}}, {"eV_higher": 6.19, "net_spin_moment_mu_B": 0, "new_bonds_angstrom": {"O127–H196": 0.98}, "broken_bonds_angstrom": {"La21–O169": 3.39}}]}, "charge +1": {"HSE06": [{"eV_higher": 0.17, "net_spin_moment_mu_B": 0, "new_bonds_angstrom": {"Si97–H196": 1.68}}], "r²SCAN": [{"eV_higher": 0.16, "net_spin_moment_mu_B": 0, "new_bonds_angstrom": {"Si97–H196": 1.69}}, {"eV_higher": 0.3, "net_spin_moment_mu_B": 0, "new_bonds_angstrom": {"Si97–O135": 1.81, "Si103–H196": 1.46}}, {"eV_higher": 0.75, "net_spin_moment_mu_B": 0, "new_bonds_angstrom": {"Si97–H196": 1.46}}, {"eV_higher": 0.79, "net_spin_moment_mu_B": 0, "new_bonds_angstrom": {"O77–H196": 1.01, "Si97–Si103": 2.44}}, {"eV_higher": 0.87, "net_spin_moment_mu_B": 0, "new_bonds_angstrom": {"O90–H196": 0.97, "Si97–Si103": 2.43}}, {"eV_higher": 1.07, "net_spin_moment_mu_B": 0, "new_bonds_angstrom": {"Si97–Si103": 2.43, "O127–H196": 0.98}}, {"eV_higher": 1.42, "net_spin_moment_mu_B": 0, "new_bonds_angstrom": {"Si97–Si103": 2.45, "O147–H196": 0.97}}]}, "charge 0": {"r²SCAN": [{"eV_higher": 0.05, "net_spin_moment_mu_B": 1, "new_bonds_angstrom": {"Si97–H196": 1.47}}, {"eV_higher": 0.15, "net_spin_moment_mu_B": 1, "new_bonds_angstrom": {"Si97–H196": 1.47}}, {"eV_higher": 0.29, "net_spin_moment_mu_B": 1, "new_bonds_angstrom": {"Si97–H196": 1.46}}]}, "charge −1": {"r²SCAN": [{"eV_higher": 0.12, "net_spin_moment_mu_B": 0, "new_bonds_angstrom": {"Si97–Si103": 2.48, "Si97–H196": 1.51}}, {"eV_higher": 0.38, "net_spin_moment_mu_B": 0, "new_bonds_angstrom": {"Si97–H196": 1.47}}, {"eV_higher": 0.76, "net_spin_moment_mu_B": 0, "new_bonds_angstrom": {"La9–O143": 2.96, "Si103–H196": 1.45}}, {"eV_higher": 2.61, "net_spin_moment_mu_B": 0, "new_bonds_angstrom": {"O127–H196": 0.96}, "broken_bonds_angstrom": {"Si103–O127": 2.91}}, {"eV_higher": 2.84, "net_spin_moment_mu_B": 0, "new_bonds_angstrom": {"O135–H196": 0.97}}, {"eV_higher": 3.0, "net_spin_moment_mu_B": 0, "new_bonds_angstrom": {"O77–H196": 0.97}}]}}, "run_times": ["r²SCAN relaxation in our DFT code, 56 runs (194 to 196 atoms): 94 to 1,914 s each on 16 vCPUs (AMD EPYC, AMD EPYC 9755, Intel Xeon, Intel Xeon 6975P-C, Intel Xeon Platinum 8488C).", "search of the defect's forms with the learned potential PET-MAD, 6 runs (194 to 196 atoms): 131 to 357 s each on 16 vCPUs (AMD EPYC, Intel Xeon).", "r²SCAN single point with a search for lower states in our DFT code, 11 runs (194 to 196 atoms): 114 to 803 s each on 16 vCPUs (AMD EPYC, Intel Xeon).", "r²SCAN rough single points on the proposed forms in our DFT code, 15 runs (194 to 196 atoms): 62 to 482 s each on 16 vCPUs (AMD EPYC, AMD EPYC 9755, Intel Xeon, Intel Xeon 6975P-C).", "relaxations with a learned potential, and not DFT, 21 runs (194 to 196 atoms): 6 to 20 s each on one shared H100.", "HSE06 relaxation in our DFT code, 10 runs (194 to 196 atoms): 360 to 1,799 s each on 16 vCPUs (AMD EPYC, AMD EPYC 9755, Intel Xeon, Intel Xeon 6975P-C).", "HSE06 single point with a search for lower states in our DFT code (195 atoms): 28 s on one H200.", "HSE06 single point with a search for lower states in our DFT code, 5 runs (194 atoms): 523 to 1,476 s each on 32 vCPUs (AMD EPYC, Intel Xeon).", "r²SCAN relaxation in our DFT code, 45 runs (194 to 195 atoms): 12 to 36 s each on one H100.", "r²SCAN single point with a search for lower states in our DFT code, 10 runs (194 to 195 atoms): 12 to 20 s each on one H100.", "HSE06 relaxation in our DFT code, 10 runs (194 to 195 atoms): 17 to 38 s each on one H100.", "HSE06 single point with a search for lower states in our DFT code, 11 runs (194 to 196 atoms): 30 to 36 s each on one H100.", "HISS single point with a search for lower states in our DFT code, 9 runs (194 to 195 atoms): 42 to 48 s each on one H100.", "HISS single point with a search for lower states in our DFT code (195 atoms): 43 s on one H200.", "TASK single point with a search for lower states in our DFT code, 6 runs (194 to 195 atoms): 11 to 15 s each on one H100.", "TASK single point with a search for lower states in our DFT code, 4 runs (194 to 195 atoms): 116 to 356 s each on 16 vCPUs (AMD EPYC, Intel Xeon).", "r²SCAN displacements of hydrogen in our DFT code (195 atoms): 579 s on 16 vCPUs (Intel Xeon 6975P-C)."]}